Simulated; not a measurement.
{"formula": "La2Y2Mg", "space_group": "C2/m", "property": "relaxed structure and formation energy", "method": {"name": "r²SCAN", "program": "dft", "known_error": "On alloys and other crystals with few anions or none in our tests, it missed measured formation enthalpies by 0.05 eV per atom and volumes by 1.5% on average. Its competing phases and elements may have used any of our builds. Put on one zero, their energies agreed within 0.13 meV per atom in nine of ten, but about one magnetic run in fifty ended in another state."}, "notes": ["A learned potential took the relaxation's first steps, and DFT finished it. No distortion of lower symmetry was looked for, except any that an order of spins or orbitals brings, so the crystal may be unstable against one.", "The hull is built from a list of measured and predicted phases of these elements, in the same method. Most of those were relaxed by a learned potential and then loosely by DFT, which in a few left the potential's cell as it was.", "In our tests the cohesive energies of 22 transition metals missed by 0.4 eV per atom on average, and a compound carries its elements' errors in proportion.", "The states at the Fermi level are averaged over about 0.1 eV.", "The formation energy is relative to double hcp La, hcp Y (ferromagnetic in r²SCAN, unlike the real metal; the moments lower that metal by about 40 meV per Y atom) and hcp Mg.", "Our list of phases has no other structure of this formula, so none was compared."], "values": {"formation_energy_eV_per_atom": 0.035, "energy_above_hull_meV_per_atom": 90, "cohesive_energy_eV_per_atom": 3.53, "band_gap_eV": 0.0, "states_at_fermi_level_per_eV_per_atom": 1.03, "unenhanced_sommerfeld_coefficient_mJ_per_K2_per_mol_of_atoms": 2.42, "density_g_per_cm3": 4.77, "volume_Å3_per_atom": 33.39, "magnetic_order": "none", "dimensions_of_bonding": 3, "is_polar": false, "nearest_neighbours_Å": {"Y–Mg": 3.31, "La–Mg": 3.51}, "neighbours": {"La": "2 Mg at 3.51 Å, 6 Y at 3.55 to 3.81 Å and 4 La (2 at 3.56, 1 at 3.82 and 1 at 3.99 Å)", "Y": "2 Mg at 3.31 and 4.01 Å, 4 Y (2 at 3.45 and 2 at 3.56 Å) and 6 La at 3.55 to 3.81 Å [distorted anticuboctahedron]", "Mg": "4 Y (2 at 3.31 and 2 at 4.01 Å), 4 La at 3.51 Å and 2 Mg at 3.56 Å"}, "lowest_mixture_of_other_formulas": [{"formula": "Y", "share_of_atoms": 0.4}, {"formula": "La4Mg", "space_group": "I4/mmm", "share_of_atoms": 0.333, "formation_energy_eV_per_atom": -0.065, "structure_is_from": "the Materials Project"}, {"formula": "LaMg", "space_group": "Pm-3m", "share_of_atoms": 0.267, "formation_energy_eV_per_atom": -0.125, "structure_is_from": "the Materials Project"}], "energy_above_that_mixture_meV_per_atom": 90}, "structure": {"cell": {"a": 16.593, "b": 5.786, "c": 3.556, "beta": 102.07}, "sites": [["La", "4i", 0.3929, 0, 0.1716], ["Y", "4i", 0.193, 0, 0.4863], ["Mg", "2a", 0, 0, 0]], "relaxed_in": "r²SCAN", "before_relaxation": {"source": "a calculated one from the Alexandria database", "space_group": "C2/m", "cell": {"a": 16.486, "b": 5.77, "c": 3.56, "beta": 101.75}, "sites": [["La", "4i", 0.3923, 0, 0.1628], ["Y", "4i", 0.1932, 0, 0.4786], ["Mg", "2a", 0, 0, 0]]}}, "notes_on_the_results": {"notes": ["No lower state came from starting with parallel or opposed spins."]}, "run_times": {"relaxation_and_ground_state": ["The learned potential PET-MAD, first guess at the structure, which DFT may not use (5 atoms): 12 s on 4 vCPUs (Intel Xeon).", "r²SCAN single point, 12 runs (5 atoms): from 5 s (240 k-points, light settings) to 42 s (216 k-points, spin-polarised, light settings) on 4 vCPUs (AMD EPYC), summing to 4.3 min.", "r²SCAN single point, 6 runs (10 atoms, spin-polarised, light settings): from 9 s to 15 s (both of those: 120 k-points) on 16 vCPUs (AMD EPYC), summing to 73 s.", "r²SCAN relaxation (5 atoms, 240 k-points, 6 steps): 7 s on 16 vCPUs (AMD EPYC).", "r²SCAN single point with band energies (5 atoms, 288 k-points, bands at 374 k-points): 10 s on 16 vCPUs (Intel Xeon).", "Together these used 42 vCPU-minutes."]}}